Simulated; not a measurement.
{"formula": "Ag2CdGeTe2Se2", "space_group": "C2", "property": "point defect", "of": {"defect": "Se vacancy"}, "method": {"name": "HSE06 supercell at one k-point, with the atoms held where r²SCAN+rVV10 left them after a search in PBEsol, and corrected for its size", "program": "VASP 6.6.1, with our DFT code for the band gap and the permittivities, and pydefect 0.10.1 for the correction", "known_error": "Seven anion vacancies' levels were 0.5 eV from measured ones on average."}, "notes": ["Charges from +2 to 0 were calculated, in a supercell of 48 atoms whose images lie 11.5 Å apart. There, at one mean-value k-point, away from Γ, VASP relaxed seven defect structures with PBEsol, and then, with r²SCAN+rVV10, the best at each charge that the defect held. A relaxation stops, often at its first step in the second functional, once it is predicted to gain under 4 meV more in the first or 8 meV in the second, and that gain is counted. One that runs out of steps may have up to 50 meV left. The size correction (after Kumagai and Oba) uses a static permittivity of 11.1 to 12.1 by axis, from our DFT code's perturbation theory with r²SCAN. That functional gives this crystal a direct gap of only 0.35 eV, so the permittivity is a rough one, from a coarse k-mesh that avoids the points of high symmetry.", "The remaining notes are on the crystal's structure and ground state.", "The ground state's two gaps alone don't show whether spin–orbit coupling has inverted the bands.", "r²SCAN+rVV10 puts Cu's and Ag's filled d levels too high, so such a compound's gap is typically 0.6 to 1.1 eV too narrow, and can close.", "With spin–orbit coupling a gap in r²SCAN+rVV10 is usually too narrow, unless the bands are inverted, so it needn't be nearer the real one than the gap without."], "caution": "Some of these results are doubtful; see the notes after them.", "structure": {"cell": {"a": 13.625, "b": 6.096, "c": 6.067, "beta": 115.02}, "sites": [["Ag", "4c", 0.2481, 0, 0.2837], ["Cd", "2a", 0, 0.5347, 0], ["Ge", "2b", 0, 0.0522, 0.5], ["Te", "4c", 0.1307, 0.7986, 0.8459], ["Se", "4c", 0.114, 0.2608, 0.3693]], "relaxed_in": "r²SCAN+rVV10", "starting_structure": "a calculated one from the Open Quantum Materials Database"}, "values": {"host_band_gap_eV": 0.8, "stable_charges": null, "transition_levels": [{"charges": "+1/0", "above_valence_band_eV": null, "below_conduction_band_eV": null}]}, "ground_state": {"method": "r²SCAN+rVV10", "program": "our DFT code", "energy_above_hull_meV_per_atom": 34, "magnetic_order": "none"}, "notes_on_the_results": {"notes": ["VASP then ran HSE06 on three of the defect's structures and on the perfect cell, with the atoms held. Those are the states that were stable in r²SCAN or might become so, and the hybrid hasn't tested any other charge. The valence-band top is the perfect cell's highest level, moved by r²SCAN's step from its k-point to the true top, and the gap of 0.8 eV is HSE06's by our DFT code. These values leave out spin–orbit coupling, which narrows the ground state's gap by 0.11 eV.", "A carrier is widely spread in the hybrid. In so small a cell its exchange with itself and the size correction then make its level too deep, so that isn't settled.", "As the Fermi level rises through the gap, the defect's charge seems to go from +1 to 0. (+1/0) isn't settled, and came out 0.13 eV above the valence-band top and 0.66 eV below the conduction-band bottom. No negative state was found to be stable in the gap.", "Counting from the valence-band top, the study from r²SCAN+rVV10's energies, in the same gap, has no level in the gap.", "At a charge of +1, with one unpaired electron and 55% of the atoms' spin on one Ge, two Te and one Se, its nearest Ge (at first 2.39 Å away) moves about 0.2 Å inwards, its 2 nearest Ag (at first 2.60 to 2.63 Å away) move by 0.6 to 0.9 Å outwards, and its nearest Cd (at first 2.70 Å away) moves about 0.8 Å outwards. At a charge of 0, its nearest Ge (at first 2.39 Å away) moves about 0.45 Å inwards, its 2 nearest Ag (at first 2.60 to 2.63 Å away) move by 0.5 to 0.8 Å outwards, and its nearest Cd (at first 2.70 Å away) moves about 0.75 Å outwards.", "At a charge of +1 a carrier has a wide orbital, which in so small a cell gains up to 0.10 eV too much by exchange with itself, so it may be bound that much less.", "No run was made at a negative charge, since the search stops where PBEsol shows no level of the defect's own for more electrons, so such a state isn't ruled out."]}, "run_times": {"this_property": ["Our DFT code, r²SCAN single point, 2 runs (8 atoms): 8 s (48 k-points) and 28 s (180 k-points) on 4 vCPUs (Intel Xeon 6975P-C).", "Our DFT code, r²SCAN single point with band energies, 2 runs (8 atoms, 96 k-points): 15 s (bands at 5 k-points) and 68 s (bands at 185 k-points) on 4 vCPUs (Intel Xeon 6975P-C).", "Our DFT code, HSE06 single point with band energies (8 atoms, 75 k-points, bands at 2 k-points): 2.5 min on 16 vCPUs (AMD EPYC).", "Our DFT code, HSE06 single point (8 atoms, 75 k-points): 2.0 min on 16 vCPUs (AMD EPYC).", "Our DFT code, r²SCAN single point with band energies (8 atoms, 75 k-points, bands at 4 k-points): 16 s on 4 vCPUs (AMD EPYC).", "Our DFT code, r²SCAN DFPT permittivity and Born charges with their ground state (8 atoms, 32 k-points): 2.2 min on 16 vCPUs (AMD EPYC).", "Our DFT code, r²SCAN DFPT Γ-point phonons with their ground state (8 atoms, 32 k-points): 26 s on 16 vCPUs (AMD EPYC).", "pydefect, finite-size charge corrections, 8 runs: 2 to 3 s each on 4 vCPUs (AMD EPYC), summing to 17 s.", "Its runs, timed or not, include those on the perfect crystal, and the semilocal search for the defect's structures."]}}